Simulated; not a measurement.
{"film": "amorphous GeS₂", "guest": "Be", "charge": "0", "method": "Plane-wave PAW DFT in our DFT code, at Γ, in fixed periodic cells with one added atom of the guest. Many starts were proposed by a learned potential, and r²SCAN found every structure here, with a cutoff of 330 eV, coarse grids and a held total spin. Energies are single points at those structures, with a free spin and the program's search for lower electronic states, in r²SCAN, r²SCAN+rVV10 and PBEsol at 570 eV, and in HSE06 and DD-PBE0 at 510 eV. (The cutoffs are smooth, and the program's warnings quote their upper ends, 10% higher.) Another method may prefer another site, spin or path than r²SCAN's. DD-PBE0 is PBE0 with 1/ε∞ of exact exchange, here 0.23. A full shell with a wide gap was tested for a magnetic state only in r²SCAN. There is no spin–orbit coupling, and no thermal or zero-point term. A cell's highest filled and lowest empty Kohn–Sham levels are given where they lie at the guest, shifted for its images, which can put them outside the gap.", "cells": "The film is modelled by 6 periodic cells, with no surface, which were chosen from 10 for a low energy and a wide gap. First a learned NEP potential quenched them from the melt at a median rate of about 0.5 K/ps under 0.3 GPa, and the learned PET-MAD-S 1.6 annealed those. r²SCAN, in an earlier build of our DFT code, then aged each by keeping whichever of over 100 local disturbances lowered it, and r²SCAN+rVV10 relaxed it to zero stress. This record uses 2 of them. ", "check_against_measurements": "This film and charge haven't been checked. In the method's main check, which it missed, singly charged ions' barriers in SiO₂ and As₂Se₃ were about a quarter too low. Six looser comparisons were from 56% too low to 31% too high, and four disputed or doubtful measurements were missed by factors of 2 to 9.", "known_errors": "Cells' barriers scatter by a median 21% of their mean. A missed chain leaves a barrier too high, and a missed site too low. Searched twice as hard from another seed, 11 barriers under 2.8 eV moved by a mean of 7% (37% at worst). Higher ones are usually too high: 11 moved by a mean of 12% (39% at worst), mostly downwards. The RPA, at r²SCAN's structures, differed from 113 full shells' barriers by a mean of 4%, and VASP's r²SCAN from 14 barriers by 1%. In cells four times as large, 9 barriers at charge +1 moved by a mean of 1.4%, and 3 other saddles weren't found again. Real films have rarer and deeper traps, and other defects, than a few small cells do.", "film_alone": {"atoms_in_a_cell": {"Ge": 34, "S": 68}, "density_g_per_cm3": 2.77, "r²SCAN_permittivity_at_Γ_as_a_median_of_three_cells": {"static": 6.29, "optical": 4.33}, "flaws_summed_over_these_cells": {"Ge with 2 bonds": 3, "Ge with 3 bonds": 2}}, "definitions": "A cell's barrier is the highest top on the lowest chain of hops found that takes the guest from its lowest site to a site at least 10 Å away, and counts from the lowest site. The search, in r²SCAN, pulled the guest from the low sites in many directions, ran elastic bands between some of them, converged the saddles that mattered, and relaxed to both sides of each. The other methods were run only at the first site and r²SCAN's one or two highest tops, so they can miss their own highest. It's that atom's own barrier, with no field and no other defect. The charge is the whole cell's, and the barrier has no correction for its images. The film's strain energy is that of its atoms as they stand, with the guest taken away, over the untouched film. Its lasting change compares the last site with the first, each emptied and relaxed. Two of the film's atoms count as bonded up to 0.33 Å over their covalent radii's sum, unless both are Si, Ge, B or P and they share two or more N, O or C neighbours. A bond is listed as broken or made only if their distance also changes by over 0.5 Å, and a metal's contacts with metals, Si or Ge aren't listed.", "this_charge's_mean_energy_over_the_stablest_at_mid-gap_eV": {"r²SCAN": 0.0, "HSE06": 0.0}, "mean_barrier_eV": {"r²SCAN": 2.19, "r²SCAN+rVV10": 2.2, "PBEsol": 2.06, "HSE06": 2.31, "DD-PBE0": 2.31}, "methods_spread_percent_of_r²SCAN's": 11, "methods_agree_on_the_cells'_order": false, "rates": {"about": "log₁₀ of the rate a second of such a move, from each method's mean barrier, with an assumed prefactor of 10¹³ a second, no field, and the film and the charge unchanged. An error of 0.2 eV is 1.5 powers of ten at 400 °C.", "100 °C": {"r²SCAN": -16.6, "r²SCAN+rVV10": -16.7, "PBEsol": -14.8, "HSE06": -18.2, "DD-PBE0": -18.2, "r²SCAN's_slowest_and_fastest_cells": [-16.8, -16.4]}, "400 °C": {"r²SCAN": -3.4, "r²SCAN+rVV10": -3.5, "PBEsol": -2.4, "HSE06": -4.3, "DD-PBE0": -4.3, "r²SCAN's_slowest_and_fastest_cells": [-3.5, -3.3]}}, "by_cell": {"cell 1": {"search": "9 paths that a learned potential proposed, 154 pulls (50 of them drawing together atoms of the film that had lost a bond) and 8 bands met 163 sites and 35 converged saddles, in 9,146 force calls, of which the last 3,902 gained little or nothing.", "barrier_eV": {"r²SCAN": 2.18, "r²SCAN+rVV10": 2.19, "PBEsol": 2.14, "HSE06": 2.27, "DD-PBE0": 2.26}, "r²SCAN": {"lowest_site": {"film's_bonds_changed": {"broken": {"Ge–S": 1}}, "neighbours_Å": "S 2.03, S 2.10, S 2.19, S 2.26", "guest's_Bader_charge_e": 1.67, "cell's_moment_μB": 0, "film's_strain_energy_eV": 2.41, "atoms_within_3.6_Å_of_the_guest_xyz": "S 0.30 -1.96 -0.45; S 0.82 1.52 -1.20; S 0.50 0.24 2.12; S -2.24 0.31 0.02; Ge -1.74 0.41 2.25; Ge -1.48 -2.00 -2.10; Ge 0.27 3.56 -0.43"}, "highest_top": {"distance_from_the_lowest_site_Å": 6.1, "film's_bonds_changed_since_then": {"broken": {"Ge–S": 1}, "made": {"Ge–S": 1}}, "neighbours_Å": "S 2.00, S 2.11, S 2.20", "guest's_Bader_charge_e": 1.67, "cell's_moment_μB": 0, "film's_strain_energy_eV": 3.12, "atoms_within_3.6_Å_of_the_guest_xyz": "S -1.80 0.84 0.23; S 0.45 -1.61 1.29; S 1.13 1.47 -1.17; Ge -1.14 1.93 -1.53; S -0.47 -1.83 -1.98; S 0.12 1.53 2.87; Ge -0.30 -0.61 3.25; Ge 2.75 -1.81 1.33; Ge -3.14 -1.76 -0.08"}, "hops": [{"top_eV": 0.56, "neighbours_at_the_top_Å": "S 2.11, S 2.13, S 2.14, S 2.23", "next_site_eV": 0.22, "neighbours_there_Å": "S 2.06, S 2.07, S 2.12, Ge 2.38", "guest_moves_Å": 0.5, "film's_largest_move_Å": 2.0, "lesser_sites_passed": 1}, {"top_eV": 0.57, "neighbours_at_the_top_Å": "S 2.03, S 2.09, Ge 2.23", "next_site_eV": 0.32, "neighbours_there_Å": "S 2.10, S 2.18, S 2.19, Ge 2.29", "guest_moves_Å": 1.2, "film's_largest_move_Å": 0.5}, {"top_eV": 0.95, "neighbours_at_the_top_Å": "S 2.00, S 2.07, Ge 2.22", "next_site_eV": 0.69, "neighbours_there_Å": "S 1.99, S 2.17, Ge 2.22, S 2.30", "guest_moves_Å": 1.5, "film's_largest_move_Å": 1.9, "lesser_sites_passed": 1}, {"top_eV": 2.01, "neighbours_at_the_top_Å": "S 2.04, S 2.13, S 2.23, S 2.27", "next_site_eV": 1.49, "neighbours_there_Å": "S 2.04, S 2.15, S 2.21, S 2.22", "guest_moves_Å": 3.1, "film's_largest_move_Å": 2.2, "lesser_sites_passed": 3}, {"top_eV": 2.18, "neighbours_at_the_top_Å": "S 2.00, S 2.11, S 2.20", "next_site_eV": 0.75, "neighbours_there_Å": "S 2.02, S 2.13, S 2.20, Ge 2.29", "guest_moves_Å": 3.4, "film's_largest_move_Å": 1.9, "lesser_sites_passed": 2}, {"top_eV": 1.38, "neighbours_at_the_top_Å": "S 1.95, S 2.09, Ge 2.14, S 2.56, Ge 2.71", "next_site_eV": 0.89, "neighbours_there_Å": "S 2.04, S 2.10, S 2.20, Ge 2.32", "guest_moves_Å": 3.7, "film's_largest_move_Å": 1.0, "lesser_sites_passed": 3}], "film's_bonds_changed_at_the_end": {"broken": {"Ge–S": 1}, "made": {"Ge–S": 1}}, "lasting_change_in_the_film_eV": -0.43}}, "cell 2": {"search": "172 pulls and 3 bands met 153 sites and 21 converged saddles, in 8,290 force calls, of which the last 4,319 gained little or nothing.", "barrier_eV": {"r²SCAN": 2.21, "r²SCAN+rVV10": 2.2, "PBEsol": 1.98, "HSE06": 2.34, "DD-PBE0": 2.35}, "r²SCAN": {"lowest_site": {"film's_bonds_changed": "none", "neighbours_Å": "S 2.14, S 2.16, S 2.18, S 2.19", "guest's_Bader_charge_e": 1.68, "cell's_moment_μB": 0, "film's_strain_energy_eV": 1.94, "atoms_within_3.6_Å_of_the_guest_xyz": "S 1.95 -0.05 -0.88; S -0.47 1.79 1.10; S -0.34 -1.57 1.48; S -1.12 0.38 -1.84; Ge -0.73 2.52 -1.00; Ge 0.88 0.00 -2.87; Ge 2.55 2.33 -0.04; Ge -2.55 -1.21 2.20"}, "highest_top": {"distance_from_the_lowest_site_Å": 7.5, "film's_bonds_changed_since_then": "none", "neighbours_Å": "S 2.04, S 2.11, S 2.22, S 2.56", "guest's_Bader_charge_e": 1.68, "cell's_moment_μB": 0, "film's_strain_energy_eV": 2.46, "atoms_within_3.6_Å_of_the_guest_xyz": "S 0.74 -0.01 -1.90; S 0.62 -1.86 0.78; S -1.59 1.32 0.81; S 1.74 1.15 1.50; Ge 0.23 2.65 0.97; Ge 1.53 -2.07 -1.35; Ge -1.50 -2.81 0.65; S 0.45 3.29 -1.14; S -2.43 -1.47 2.16"}, "hops": [{"top_eV": 1.46, "top_is": "the highest point of a pull or a band, as no saddle converged", "neighbours_at_the_top_Å": "S 1.99, S 2.07, S 2.09, Ge 2.53, Ge 2.53", "next_site_eV": 1.24, "neighbours_there_Å": "S 2.04, S 2.05, S 2.06, Ge 2.50, Ge 2.52", "guest_moves_Å": 2.1, "film's_largest_move_Å": 1.2}, {"top_eV": 1.48, "neighbours_at_the_top_Å": "S 2.00, S 2.00, Ge 2.27, Ge 2.54", "next_site_eV": 0.06, "neighbours_there_Å": "S 2.12, S 2.12, S 2.12, S 2.20, Ge 2.71", "guest_moves_Å": 2.6, "film's_largest_move_Å": 1.0}, {"top_eV": 2.05, "top_is": "the highest point of a pull or a band, as no saddle converged", "neighbours_at_the_top_Å": "S 2.02, S 2.18, S 2.48, S 2.57", "next_site_eV": 0.59, "neighbours_there_Å": "S 2.02, S 2.17, S 2.18, S 2.30", "guest_moves_Å": 5.5, "film's_largest_move_Å": 0.7, "lesser_sites_passed": 2}, {"top_eV": 0.85, "neighbours_at_the_top_Å": "S 2.00, S 2.12, S 2.15", "next_site_eV": 0.68, "neighbours_there_Å": "S 2.06, S 2.20, S 2.22, S 2.24, Ge 2.69", "guest_moves_Å": 1.4, "film's_largest_move_Å": 0.5}, {"top_eV": 2.21, "neighbours_at_the_top_Å": "S 2.04, S 2.11, S 2.22, S 2.56", "next_site_eV": 0.95, "neighbours_there_Å": "S 2.06, S 2.09, S 2.20, Ge 2.42, Ge 2.66", "guest_moves_Å": 3.5, "film's_largest_move_Å": 0.7, "lesser_sites_passed": 1}, {"top_eV": 1.46, "neighbours_at_the_top_Å": "S 2.02, Ge 2.27, S 2.28, S 2.60", "next_site_eV": 1.21, "neighbours_there_Å": "S 2.00, S 2.13, Ge 2.29", "guest_moves_Å": 2.4, "film's_largest_move_Å": 0.9, "lesser_sites_passed": 1}], "film's_bonds_changed_at_the_end": {"broken": {"Ge–S": 1}}, "lasting_change_in_the_film_eV": 0.0}}}, "doubts": ["Some of these results are doubtful; see the notes after them."], "notes_on_the_results": {"doubts": ["At the lowest site in cell 1, the guest binds to or undoes a flaw of the cell's own (Ge with 2 bonds), which may hold some of the charge, and may be rarer in a real film."]}, "run_times": ["further relaxations at one charge, in r²SCAN at the searches' cutoff, in our DFT code, 2 runs (103 atoms): 118 to 122 s each on one H100.", "a stretch of the search for hops, in r²SCAN at the searches' cutoff, in our DFT code, 3 runs (103 atoms): 405 to 1,053 s each on one H100.", "searches for saddles and their ends with a learned potential, and not DFT, 2 runs (103 atoms): 566 to 633 s each on one shared H100.", "saddles from proposed paths, in r²SCAN at the searches' cutoff, in our DFT code (103 atoms): 195 s on one H100.", "bands that could complete a lower chain, in r²SCAN at the searches' cutoff, in our DFT code (103 atoms): 53 s on one H100.", "single points in r²SCAN, with the search for lower states, in our DFT code, 8 runs (102 to 103 atoms): 119 to 2,471 s each on 8 vCPUs (AMD EPYC 9755).", "single points in r²SCAN, then r²SCAN+rVV10, then PBEsol, with the search for lower states, in our DFT code, 6 runs (103 atoms): 191 to 1,274 s each on 8 vCPUs (AMD EPYC 9755).", "single points in HSE06, then DD-PBE0, with the search for lower states, in our DFT code, 6 runs (103 atoms): 19 to 54 s each on one H100.", "relaxations of the film with the guest taken out, in r²SCAN at the searches' cutoff, in our DFT code, 2 runs (102 atoms): 767 to 1,011 s each on 4 vCPUs (AMD EPYC 9755)."]}